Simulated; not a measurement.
{"formula": "Cu2AlBS4", "space_group": "I-4", "property": "point defect", "of": {"defect": "Gd on Cu's site", "site": ["Cu", "2c", 0, 0.5, 0.25]}, "method": {"name": "r²SCAN supercell at one k-point, searched from several starting structures in PBEsol, corrected for its size, and set against HSE06's band edges, with the 4f electrons of Gd held in the core, as many as Gd³⁺ has, but put in the valence for a final correction to the energy", "program": "VASP 6.6.1, with our DFT code for the band edges and the permittivity, and pydefect 0.10.1 for the correction", "known_error": "This sort of defect wasn't checked systematically, but donors' levels deeper than 0.1 eV were 0.4 eV from measured ones on average, and anion vacancies' 0.6 eV; any level at which the 4f shell of Gd gains or loses an electron is missing, and so is any charge that needs one; formation energies were 0.5 eV off for Schottky and Frenkel pairs, nearly all in halides, and a like calculation of neutral oxygen vacancies was 0.8 eV off. The correction for Gd's 4f electrons hasn't been checked against measurement."}, "notes": ["The remaining notes are on the crystal's structure and ground state.", "r²SCAN puts Cu's and Ag's filled d levels too high, so such a compound's gap is typically 0.6 to 1.1 eV too narrow, and can close."], "caution": "Some of these results are doubtful; see the notes after them.", "structure": {"cell": {"a": 5.122, "c": 9.85}, "sites": [["Cu", "2a", 0, 0, 0], ["Cu", "2c", 0, 0.5, 0.25], ["Al", "2b", 0, 0, 0.5], ["B", "2d", 0, 0.5, 0.75], ["S", "8g", 0.2192, 0.2794, 0.6362]], "relaxed_in": "r²SCAN", "starting_structure": "a calculated one, made by putting other elements into a structure from the Materials Project or the Crystallography Open Database and relaxing it with the learned potential PET-OMat"}, "values": {"host_band_gap_eV": 3.0, "stable_charges": [2, 1, 0, -1, -2], "transition_levels": [{"charges": "+2/+1", "above_valence_band_eV": 1.54, "below_conduction_band_eV": 1.46}, {"charges": "+1/0", "above_valence_band_eV": 2.39, "below_conduction_band_eV": 0.61}, {"charges": "0/-1", "above_valence_band_eV": 2.75, "below_conduction_band_eV": 0.26}, {"charges": "-1/-2", "above_valence_band_eV": 2.91, "below_conduction_band_eV": 0.09}], "formation_energy_with_fermi_level_at_valence_band_top_eV": {"+2": 1.37, "+1": 2.92, "0": 5.31, "-1": 8.05, "-2": 10.96, "-3": null}, "formation_energy_with_fermi_level_in_mid_gap_eV": 4.38, "growth_for_these_energies": {"favours_the_defect": "most", "chemical_potentials_from_elements_at_0_K_eV": {"Gd": -4.93, "Cu": -0.21}, "in_equilibrium_with": ["the phases into which the crystal would decompose, in its place", "solid CuAlS₂ from the Materials Project", "solid CuBS₂ from the Materials Project", "solid Gd₃AlS₆ (structure by analogy)", "solid CuB₄S₂ from our own calculations"]}, "unpaired_electrons_outside_4f_shells": {"+2": 0, "+1": 1, "0": null, "-1": 1, "-2": null}, "capture_of_a_carrier": {"charge_before": 1, "captures": "hole", "zero_phonon_line_eV": 1.54, "relaxation_energy_eV": 0.11, "mean_phonon_energy_meV": null, "huang_rhys_factor": null, "classical_barrier_to_nonradiative_capture_eV": null, "emission_peak_if_radiative_eV": 1.44, "emission_width_at_300_K_eV": 0.17}}, "ground_state": {"method": "r²SCAN", "program": "our DFT code", "energy_above_hull_meV_per_atom": 12, "magnetic_order": "none"}, "notes_on_the_results": {"notes": ["Charges from +2 to −4 were calculated, in a supercell of 48 atoms whose images lie 9.5 Å apart. There, at one mean-value k-point, away from Γ, VASP relaxed 26 defect structures with PBEsol, and then, with r²SCAN, the best at each charge that the defect held. A relaxation stops, often at its first step in the second functional, once it is predicted to gain under 4 meV more in the first or 8 meV in the second, and that gain is counted. One that runs out of steps may have up to 50 meV left. The size correction (after Kumagai and Oba) uses a static permittivity of 8.5. Of two sites it is on the one that is lowest at a charge of +2, by 0.70 eV in PBEsol. Its other charges were started only there, and on another site its levels may differ.", "Aligned by the mean electrostatic potential, HSE06's valence-band top lies 0.76 eV below r²SCAN's, and its conduction-band bottom 0.08 eV above r²SCAN's, whose gap is 2.16 eV with the supercell's settings. Unless it is said below, a deep level stays put while those edges move, so its depth changes by that edge's shift.", "At a charge of +2, it has 4 S at 2.62 Å, where Cu had 4 S at 2.32 Å. At a charge of +1, with one unpaired electron and 64% of the atoms' spin on one Gd, it has 4 S at 2.61 Å, where Cu had 4 S at 2.32 Å. At a charge of 0, it has 4 S at 2.57 to 2.66 Å and 1 Cu at 2.78 Å, where Cu had 4 S at 2.32 Å, and one Cu atom has moved 1.0 Å towards the defect's site. At a charge of −1, with one unpaired electron and 35% of the atoms' spin on one Gd, it has 4 S at 2.61 to 2.64 Å and 1 Cu at 2.83 Å, where Cu had 4 S at 2.32 Å, and one Cu atom has moved 1.0 Å towards the defect's site. At a charge of −2, it has 4 S at 2.63 Å and 2 Cu at 2.85 to 2.89 Å, where Cu had 4 S at 2.32 Å, and 2 Cu atoms have moved 0.9 to 1.0 Å towards the defect's site.", "These energies put the crystal 12 meV per atom above its competing phases of other formulas, which is within the functional's error, so it is taken as level with them, which narrows the chemical potentials' range or fixes them.", "At a charge of +1 the defect can capture a hole from the valence-band top, which frees 1.54 eV. The atoms then move, by 1.2 amu^½ Å in mass-weighted distance, and give 0.11 eV to phonons, so the emission peaks at 1.44 eV. Of that relaxation, 0.05 eV is the correction for the cell's size, mostly for the ions' polarisation beyond it. The motion and its forces are only those within the cell. They relax too little within the cell for the phonons' energy to be told from noise, but by a classical estimate the band is 0.17 eV wide at half its height at 300 K. As it came, that energy is 38 meV, for a Huang–Rhys factor of 2.8, which is only for information. The two states' parabolas cross 4.9 eV up, which is the classical barrier to capture without light. Any error in HSE06's gap passes into these energies. This isn't the light of a transition within Gd's own d or f shells, which wasn't calculated. With so little relaxation the barrier can't be told from noise either. In our tests in GaN, this method's emission peaks were 0.15 to 0.9 eV too low.", "The 4f electrons of Gd are held in the core, so any band edge, level or trapping that they would bring is left out. But the competing phases have those electrons in the valence. So VASP repeated the finished supercell that way at charges of +2, +1, 0, −1 and −2, with the atoms held and seven more unpaired electrons, and likewise the ferromagnetic metal. That moved the formation energy by +0.19 eV at +2, +0.05 eV at +1, +0.21 eV at 0, +0.15 eV at −1 and +0.22 eV at −2, which the energies and levels here include. The change wasn't calculated at charges of −3 and −4, where Gd's share of the defect's electrons, or of their spin, may differ. An energy or a crossing that is quoted there borrows another charge's change. That matters most where Gd has an unpaired electron, which may gain a few tenths of an eV by aligning with the 4f spin. Each charge's spin and structure were chosen with the 4f electrons still in the core. Gd shares a pair of the defect's electrons at charges of 0 and −2. Exchange with the 4f shell might unpair them and lower the energy, so the spin there isn't given. That near the conduction-band bottom, and at so high a charge, (−1/−2) may not lie in the gap at all, given the error of the correction for the cell's size.", "With the Fermi level at the valence-band top, the formation energy is roughly 14.49 eV at a charge of −3 and roughly 18.16 eV at −4. By these runs those charges are never stable, and in a larger cell the defect may not keep them.", "The charge −1 is stable by only 0.08 eV, which is within this method's error, so it may not be stable at all. Only the nearest neighbours are listed, so longer bonds may be left out. HSE06 often makes so wide a gap too narrow, by a few tenths of an eV or, in the widest, by over 2 eV, so levels may lie further from one edge or both than is given, and one just inside the true gap may be missed. The edges' error also passes into the formation energies of charged states, and of those with a shallow or localised carrier."]}, "run_times": {"this_property": ["Our DFT code, r²SCAN single point (8 atoms, 75 k-points): 6 s on 4 vCPUs (AMD EPYC).", "Our DFT code, HSE06 single point with band energies (8 atoms, 75 k-points, bands at 4 k-points): 32 s on 16 vCPUs (AMD EPYC).", "Our DFT code, r²SCAN single point with band energies (8 atoms, 128 k-points, bands at 4 k-points): 6 s on 4 vCPUs (AMD EPYC).", "Our DFT code, r²SCAN DFPT Γ-point phonons, permittivity and Born charges with their ground state (8 atoms, 128 k-points, further k-points of its own for the field's response): 17 s on 16 vCPUs (AMD EPYC).", "pydefect, finite-size charge corrections, 33 runs: 1 to 3 s each on 4 vCPUs (AMD EPYC), summing to 68 s.", "Its runs, timed or not, include those on the perfect crystal, and any on an element, but not those behind its hull of competing phases."]}}